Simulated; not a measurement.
{"film": "amorphous In–Ga–Zn oxide (In:Ga:Zn = 2:3:1)", "defect": "a proton", "series": "Protons in whole cells of amorphous In–Ga–Zn oxides, from film to film", "method": "Plane-wave PAW DFT in our DFT code, at the one k-point (¼, ¼, ¼) and at the film's own fixed lattice. r²SCAN found the structures, with the middle of a smooth cutoff at 330 eV in the searches and then at 540 eV. HSE06, DD-PBE0 and HISS are single points at those structures, at 510 eV. DD-PBE0 has 1/ε∞ = 0.282 of exact exchange, by the film's calculated ε∞, and HISS is a double range-separated hybrid. An even number of electrons was relaxed without spin, and then tested for a lower magnetic state in r²SCAN, but not in the hybrids. \"HSE06, relaxed\" has each structure converged again in HSE06. The search alone was at the k-point (½, ½, ½). A site is named by the metals about its O in the perfect film. The proton was relaxed from three starts on every O, and from more on the lower ones, with no anneal of the film. The hydride was relaxed in holes throughout the cell, and again about the lowest. A minimum or a hop wasn't kept if its atoms that move over 0.5 Å are 20 or more, and form a chain across the cell, and so join their own images. A glass can relax for good when it's disturbed. So at low or limiting minima the defect was undone and the film relaxed, and any gain of over 0.05 eV was added back there, and at each minimum that is nearer to that film than to the first. That test can miss a gain, so a low site may still owe some of its depth to one. It can also find a gain that a form hadn't taken, which puts that form too high. At −1, H was also searched throughout the cell as a hydroxyl beside two electrons that metals trap, mostly by drawing two metals together as the O between them made way. That search was at (¼, ¼, ¼), and passed over any form whose undoing left the glass itself lower. Each such form has its own correction for images. It had no hops, so how fast it arises is unknown. The table's energies are r²SCAN single points at 540 eV on the search's structures. An O's lowest minimum may also be one that the search for hops came upon, and the low sites were searched hardest. The cell's lowest were relaxed again at 540 eV. A linear fit of ours, of the hybrids' energies to interatomic distances, then picked any further minima of charge +1 that a hybrid might put under the lowest, and up to three of those were converged too. One was passed over if it lay in another relaxed film, or if its own or a neighbour's undoing showed a gain in r²SCAN, or by that fit one of over half its depth in a hybrid. No value is the fit's. A formation energy has the Fermi level at the same method's conduction edge, with the atoms at rest, counts O from ½O₂ and H from ½H₂, and has Kumagai and Oba's correction for a charge's images, as the mean over the cell's converged structures at that charge. The level is the Fermi level at which the lowest forms that were found at the two charges tie, wherever they lie in the cell. It's counted from that edge, so one in the gap is negative. Lengths, charges and harmonic wavenumbers are r²SCAN's. In, Ga and Zn count as bonded to O within 2.65, 2.35 and 2.5 Å, and to H within 2.45, 2.2 and 2.25. A bond to O is broken or made if it passes that by 0.15 Å on both sides.", "film's_making": "The film is modelled by 8 cubic, periodic and stoichiometric cells of 174 atoms, with no surface and no hydrogen of their own. A learned potential cooled each from a melt, at 10 K/ps from 1,900 to 700 K, at no pressure. r²SCAN relaxed the cells to zero pressure, though a cube keeps a shear stress of about 1 GPa, and aged them: it put a vacancy (neutral, and +2) or a proton at each O, or a hydride beside each metal atom, relaxed, undid that and relaxed again, and kept any form that was over 0.04 eV lower with no O–O or metal–metal bond. A wider search can still find lower ones. A sputtered or ALD film isn't made so, and its structure may differ.", "known_errors": "In six cells of different compositions, r²SCAN's search for the proton went on with more starts at every O and about 70% more hops, which lowered the lowest site in one, by 0.06 eV. An anneal by a learned potential, of 32 ps at up to 900 K, then led to a deeper site in two, by 0.12 and 0.18 eV (9 and 15% of the long-range barrier), or in all six, by up to 0.5, if changes that span the cell count. None of those cells was of lowered density. Some of a site's depth in a hybrid may be a gain of the film's that r²SCAN lacks. The remaining tests were of defects at single sites in such films. Forms in five compositions were relaxed again in cells eight times as large, in r²SCAN at the lower cutoff and with no new search. Some bare vacancies then gave their electrons to the band, and fell by 0.4 to 1.5 eV (30% of r²SCAN's gap or more), so the small cell can hold forms that a film wouldn't. They were all three neutral ones whose filled level lay within 0.3 eV of the conduction edge, three of 13 from there to 0.7, and seven of nine at +1 within 0.6, but none of 13 deeper forms. With electrons kept at the defect, 39 levels moved by 0.05 eV (root mean square; 4% of that gap), and 81 formation energies by 0.06, but 20 others, in which more than five atoms move over 0.5 Å, by 0.18 (15%). At the same structures, 16 r²SCAN levels differed in VASP by 0.04 eV, and 40 formation energies by 0.07 (root mean squares; 3 and 5% of the gap). From each method's conduction edge, 29 levels lay on average 0.57 eV higher in r²SCAN than in the RPA with G₀W₀'s edge, and 0.40 higher in HSE06 (19 and 14% of G₀W₀'s gap). DD-PBE0's and HISS's differed from the RPA's by 2 and 5% of it (root mean squares), though their gaps are 17% wider. Those tests were made before the hydroxyl was searched at −1. With about twice the starts its energy stayed within 0.05 eV at 17 of 24 sites, fell at six, by up to 0.3 eV (about 25% of r²SCAN's gap), and rose at one, by 0.4. A site then also starts from the whole cell's other minima, which lowered about one in eight, by a median of 0.3 eV and up to 1.2. Others may be missed by as much. In cells eight times as large, 20 forms with two electrons trapped beside one H were relaxed again too. Five of the nine whose filled level lay over r²SCAN's conduction edge or within 0.3 eV of it gave them to the band, but none of 11 deeper ones. With their electrons kept, their levels moved by 0.05 eV (root mean square; 3% of r²SCAN's gap). With the hydroxyl, 13 r²SCAN levels differed in VASP by 0.02 eV (2% of the gap), and 11 lay on average 0.57 eV over the RPA's, HSE06's 0.36 over, DD-PBE0's 0.04 under and HISS's 0.06 over (19, 12, 1 and 2% of G₀W₀'s gap). The correction for images puts its whole charge at the H, which by a model of two point charges lowers its level by about 0.02 eV.", "lab_check": "We found no measured thermodynamic level or formation energy of this defect in an amorphous film, so those and their trends with composition are unchecked. r²SCAN and HSE06 make H a shallow donor in crystalline ZnO, In₂O₃ and β-Ga₂O₃, as H or muonium is observed to be, while DD-PBE0 and HISS put its (+1/−1) level 0.3 eV under β-Ga₂O₃'s conduction edge. In dense amorphous InGaZnO₄ each method makes the lowest H⁺ stabler than the lowest H⁻ up to the conduction edge, in all eight cells, and in HSE06 no neutral atom was stable at any of 58 sites, as measured carriers and muons imply. A hydroxyl beside two trapped electrons, which was searched after that check, is stabler than the cell's lowest H⁺ at the edge in one of them in DD-PBE0 and HISS, and in none in r²SCAN or HSE06. With no bar set, H⁻'s filled level there (at the 50 or so sites where it stood out from the valence band) was on average 27% shallower in HSE06 than a measured state that grows with H but may be OH's, and 3 to 6% deeper in HISS and DD-PBE0. Five of hydrogen's harmonic wavenumbers in crystalline ZnO and In₂O₃ were 5.3% from measured ones in r²SCAN (root mean square, with the stretches' anharmonicity taken out), which just misses our bar of 5%. HSE06's gap of amorphous InGaZnO₄ is 21% under measured ones, and DD-PBE0's and HISS's are 8 to 9% over.", "cell": {"name": "cell 2", "atoms": "In24 Ga36 Zn12 O102", "side_Å": 12.98, "film's_density_g/cm³": 5.81, "defects_per_cm³": "5e+20"}, "table_in_r²SCAN": {"columns": "the O and its metals; and at its lowest minimum, H's distances to that O and to the next in Å, the furthest move of an atom of the film in Å, and the energy. Energies are in eV, over the table's lowest.", "rows": ["72 In2Ga 0.974 2.24 0.2 1.51", "73 InGa2Zn 1.008 1.62 0.4 2.02", "74 Ga3 0.975 2.37 0.2 1.30", "75 In2Ga 0.989 1.85 0.6 1.64", "76 InGaZn 0.990 1.99 1.5 0.92", "77 Ga3 0.980 2.02 0.3 2.03", "78 InGa2 0.965 2.23 0.4 0.80", "79 In2Ga 1.002 1.71 0.2 1.24", "80 InGaZn 0.975 2.08 1.2 1.18", "82 In4 0.978 2.12 0.7 1.25", "83 InGa2 0.973 2.04 0.3 1.74", "84 Ga3 0.968 2.01 1.2 1.00", "85 InGa2Zn 0.987 1.83 1.2 1.60", "86 In2Ga 0.972 2.02 0.3 0.83", "87 InGaZn 0.981 2.08 0.8 1.56", "88 Ga2Zn 0.980 1.83 0.8 1.64", "89 InGaZn 0.973 1.69 1.0 0.58", "90 In3Ga 0.970 2.29 0.4 1.74", "91 InGa2 0.981 1.86 0.2 1.08", "92 InGa2 1.005 1.61 0.8 1.15", "93 InGa2 0.979 1.96 0.3 0.48", "94 Ga2Zn2 0.993 1.70 1.1 1.06", "95 Ga2Zn 1.000 1.75 0.6 1.11", "96 InGa2 0.986 1.88 0.7 1.62", "98 InGa2 1.006 1.65 0.3 1.16", "99 Ga2Zn 0.993 1.78 1.1 0.89", "100 In2Ga2 0.998 1.70 0.4 1.97", "101 InGa 1.000 1.71 1.1 0.00", "102 InGaZn 0.987 1.84 0.3 0.81", "103 In3Ga 0.976 2.23 0.4 1.87", "104 In2Ga2 0.997 1.76 1.0 1.94", "105 Ga2Zn 1.007 1.66 0.3 1.49", "106 In2GaZn 0.996 1.74 0.7 1.81", "107 In2GaZn 1.021 1.55 0.7 1.24", "108 InGaZn2 0.977 2.03 0.6 1.25", "109 GaZn3 1.007 1.78 0.9 1.79", "110 InZn3 0.970 2.37 0.9 1.16", "111 Ga2Zn 0.974 2.23 0.9 0.93", "113 In4 0.966 1.98 0.3 1.48", "114 Ga2Zn 1.076 1.42 0.4 1.33", "115 In2Zn 0.980 1.90 0.6 1.13", "116 InGa2 0.977 2.44 0.5 1.84", "117 InGa2 0.983 1.91 0.5 0.80", "118 Ga3 0.974 2.26 1.2 0.96", "119 In2Ga 0.977 2.08 0.4 1.83", "120 Ga3 0.976 1.85 0.9 0.95", "122 In2Ga 0.983 1.97 0.3 1.37", "123 InGa2 0.972 2.39 1.1 0.81", "124 InGaZn2 1.010 1.61 0.7 1.90", "125 InGaZn2 0.979 1.90 0.8 1.67", "126 In3 0.975 2.63 0.5 1.37", "127 InGa2Zn 0.973 1.96 0.4 1.32", "128 InGaZn 0.990 1.98 0.2 1.12", "129 In2GaZn 0.989 1.85 0.8 1.46", "130 InGa3 1.019 1.60 0.5 1.58", "131 Ga2Zn 0.985 1.98 0.6 0.76", "132 InGaZn 0.987 1.79 1.1 1.10", "133 InGa2 1.001 1.70 1.3 0.85", "134 In2Ga2 1.016 1.55 1.1 1.40", "135 In3Ga 0.994 1.69 0.5 1.58", "136 Ga2Zn 0.986 1.87 0.6 0.81", "137 InGa2 1.026 1.49 0.7 1.04", "138 InGa2 0.977 2.26 0.4 1.75", "139 In2GaZn 1.014 1.54 1.3 1.77", "140 In2Ga2 0.997 1.61 0.9 1.05", "141 Ga2Zn 0.991 1.69 0.8 1.35", "142 InGa2 0.974 2.12 0.2 1.59", "143 InGaZn2 0.974 2.26 1.1 1.11", "144 In3 0.969 2.63 0.3 1.24", "145 InGa2 0.984 2.01 0.3 1.48", "146 Ga3 0.975 2.01 0.2 1.77", "147 In4 0.994 1.80 0.7 1.48", "148 InGa2 1.020 1.62 0.8 1.24", "149 In3Ga 0.997 1.75 0.4 2.14", "151 In2GaZn 0.979 2.11 1.2 1.74", "152 InGa2Zn 0.983 1.84 0.6 1.60", "153 In3 0.970 2.40 0.2 1.57", "154 In2GaZn 0.990 1.73 1.1 1.24", "155 InGa2 0.976 1.86 0.7 0.88", "156 InGaZn2 0.976 1.95 0.5 1.60", "157 In3Ga 0.975 2.00 0.3 2.11", "158 In2Ga 1.044 1.41 1.1 1.12", "159 Ga3 0.977 1.96 1.2 0.57", "160 In2Ga 0.973 1.96 0.7 0.73", "161 In2Ga2 1.008 1.68 0.7 1.91", "162 InGa2 0.974 2.24 0.6 1.63", "163 In2GaZn 0.993 1.67 1.6 0.60", "164 InGaZn 0.988 1.92 0.4 1.42", "165 In3Zn 0.972 2.41 1.5 1.73", "166 InGa2 0.980 2.36 0.3 1.87", "167 InGa2Zn 0.984 1.82 0.6 1.59", "168 In2GaZn 0.991 1.74 1.8 1.56", "169 InGa2 0.988 1.84 0.2 0.99", "170 In2Ga 0.992 1.79 0.6 1.44", "171 In2GaZn 0.977 2.33 0.5 2.33", "172 Ga3 0.980 2.08 0.6 0.52", "173 InGa2 0.996 1.77 0.5 1.62"], "mean_eV": 1.34, "standard_deviation_eV": 0.43, "mean_by_metals_eV": {"InGaZn": "1.09 at 8 sites", "Ga3": "1.14 at 8 sites", "Ga2Zn": "1.15 at 9 sites", "InGa2": "1.26 at 21 sites", "In2Ga": "1.30 at 9 sites", "In3": "1.39 at 3 sites", "In4": "1.41 at 3 sites", "InGaZn2": "1.51 at 5 sites", "In2GaZn": "1.53 at 9 sites", "InGa2Zn": "1.63 at 5 sites", "In2Ga2": "1.66 at 5 sites", "In3Ga": "1.89 at 5 sites"}}, "O_on_which_no_minimum_was_kept": {"InGa2": 4, "Ga3": 1}, "cell's_gap_eV": {"r²SCAN": 1.59, "HSE06": 2.67, "DD-PBE0": 3.68, "HISS": 3.64, "HSE06, relaxed": 2.68}, "lowest_at_charge_+1": [{"site": "O 101 (InGa)", "its_metals_in_the_perfect_film_(and_how_many_O_each_has)": "Ga at 1.79 Å (4 O), In at 2.06 Å (6 O)", "hydrogen_is": "a hydroxyl", "hydrogen": [{"nearest_O_Å": 1.0, "next_O_Å": 1.71, "between_those_O_Å": 2.69, "nearest_O's_metals": "Ga at 1.85 Å (4 O), In at 2.21 Å (6 O)", "Bader_charge_e": 0.63}], "H's_wavenumbers_cm⁻¹": [3051, 1281, 879], "film's_change": {"furthest_move": "Ga by 1.13 Å", "move_over_0.5_Å": "1 Ga, 1 Zn and 2 O", "bonds_broken": "1 Ga–O and 1 Zn–O", "bonds_made": "2 Ga–O"}, "atoms_within_3.5_Å_xyz": "H 0.00 0.00 0.00; O 0.09 0.82 -0.57; O -0.56 -1.25 1.02; Ga -0.70 0.47 -2.20; O 2.53 -0.22 0.36; In -0.41 2.50 0.77; O 0.59 1.29 2.34; O -2.13 1.24 1.37; O -2.36 -0.18 -1.72; In -1.08 -0.04 2.74; Zn -3.01 -0.08 0.17; Ga 2.29 0.70 1.93; Ga 0.41 -2.63 1.73; O 0.01 -0.81 -3.33; O 1.63 -2.70 -1.43", "formation_energy_eV": {"r²SCAN": -1.61, "HSE06": -1.36, "DD-PBE0": -0.93, "HISS": -0.99, "HSE06, relaxed": -1.33}}], "lowest_H⁻_at_charge_−1,_from_171_starts": [{"hydrogen_is": "H on metal", "hydrogen": [{"nearest_O_Å": 2.539, "its_metals": "In at 1.74 Å (5 O)", "Bader_charge_e": -0.37}], "H's_wavenumbers_cm⁻¹": [1667, 664, 545], "film's_change": {"furthest_move": "In by 0.26 Å"}, "atoms_within_3.5_Å_xyz": "H 0.00 0.00 0.00; In -1.26 0.29 -1.17; In 1.11 -1.49 1.69; O 2.04 1.34 -0.71; O 0.03 -2.67 0.14; O 0.02 -0.14 2.74; O -2.62 -0.74 0.35; Ga 0.57 -2.42 -1.65; O 2.80 -1.03 0.60; O -0.74 -1.48 -2.57; O 1.93 -1.26 -2.09; O -0.28 1.72 -2.64; O -2.14 2.29 -1.01; In -1.96 0.30 2.64; Ga 3.17 -0.14 -1.07; O -2.14 2.16 1.72", "formation_energy_eV": {"r²SCAN": 0.55, "HSE06": 0.38, "DD-PBE0": -0.07, "HISS": -0.04, "HSE06, relaxed": 0.34}}, {"hydrogen_is": "H on metal", "hydrogen": [{"nearest_O_Å": 2.517, "its_metals": "In at 1.74 Å (5 O)", "Bader_charge_e": -0.36}], "H's_wavenumbers_cm⁻¹": [1696, 655, 539], "film's_change": {"furthest_move": "Zn by 0.62 Å", "move_over_0.5_Å": "1 Zn", "bonds_broken": "1 Zn–O", "bonds_made": "1 Zn–O"}, "atoms_within_3.5_Å_xyz": "H 0.00 0.00 0.00; In -1.27 0.30 -1.15; O 2.02 1.33 -0.69; In 1.11 -1.50 1.72; O 0.03 -2.67 0.13; O 0.01 -0.12 2.73; O -2.63 -0.72 0.38; Ga 0.57 -2.43 -1.67; O 2.80 -1.04 0.61; O -0.74 -1.48 -2.57; O 1.94 -1.27 -2.08; O -0.31 1.72 -2.65; O -2.11 2.31 -0.95; In -1.97 0.31 2.64; Ga 3.17 -0.14 -1.05", "formation_energy_eV": {"r²SCAN": 0.57, "HSE06": 0.41, "DD-PBE0": -0.03, "HISS": 0.0, "HSE06, relaxed": 0.37}}], "level_(+1/−1)_with_H⁻_alone_at_−1,_from_the_conduction_edge_eV": {"r²SCAN": 1.08, "HSE06": 0.87, "DD-PBE0": 0.43, "HISS": 0.47, "HSE06, relaxed": 0.84}, "methods_agree_on_its_sign": true, "lowest_hydroxyls_beside_two_trapped_electrons_at_charge_−1,_from_389_starts": [{"hydrogen_is": "a hydroxyl", "hydrogen": [{"nearest_O_Å": 1.005, "next_O_Å": 1.55, "between_those_O_Å": 2.55, "nearest_O's_metals": "In at 2.07 Å (5 O), In at 2.19 Å (6 O)", "Bader_charge_e": 0.63}], "trapped_electrons": {"of_the_highest_filled_level": "Ga with 3 O has 17% (and gains 0.59 e), Ga with 3 O has 16% (and gains 0.60 e)", "closest_of_those_metals": "Ga–Ga at 2.49 Å, against 3.31 in the perfect film"}, "H's_wavenumbers_cm⁻¹": [2905, 1265, 934], "film's_change": {"furthest_move": "O by 3.45 Å", "move_over_0.5_Å": "2 O", "bonds_broken": "2 Ga–O", "bonds_made": "1 In–O"}, "atoms_within_3.5_Å_xyz": "H 0.00 0.00 0.00; O -0.74 -0.59 0.33; O 1.21 0.69 -0.69; In -2.14 -0.58 -1.20; In 0.20 -2.06 1.65; O 1.98 -1.69 0.59; Ga 2.36 -0.80 -1.09; O -1.31 1.06 -2.25; Ga 1.71 2.24 0.40; O 1.86 1.15 2.03; O 1.04 -1.89 -2.07; In 0.81 1.37 -2.62; O 0.10 3.04 0.82; O -0.83 -0.98 3.10; O -2.80 1.43 1.47; O -0.83 -3.39 0.10", "formation_energy_eV": {"r²SCAN": 0.14, "HSE06": -0.02, "DD-PBE0": -0.43, "HISS": -0.28, "HSE06, relaxed": -0.06}, "notes": ["The film doesn't go back once this form is undone, but in r²SCAN stays 0.42 eV over where it began, which could hide a gain of its own."]}, {"hydrogen_is": "a hydroxyl", "hydrogen": [{"nearest_O_Å": 0.971, "next_O_Å": 2.22, "between_those_O_Å": 2.73, "nearest_O's_metals": "In at 2.16 Å (6 O), In at 2.19 Å (6 O), In at 2.49 Å (6 O)", "Bader_charge_e": 0.59}], "trapped_electrons": {"of_the_highest_filled_level": "In with 4 O has 21% (and gains 0.63 e), In with 5 O has 17% (and gains 0.43 e)", "closest_of_those_metals": "In–In at 2.74 Å, against 4.51 in the perfect film"}, "H's_wavenumbers_cm⁻¹": [3656, 1000, 559], "film's_change": {"furthest_move": "In by 1.80 Å", "move_over_0.5_Å": "1 In and 1 Zn", "bonds_broken": "2 In–O and 1 Zn–O", "bonds_made": "1 In–O and 1 Zn–O"}, "atoms_within_3.5_Å_xyz": "H 0.00 0.00 0.00; O 0.51 0.57 0.59; O 0.49 0.39 -2.13; O -1.40 -2.04 0.10; O -2.16 1.30 -0.29; In -0.81 2.29 0.94; In 2.21 -0.53 1.35; In 2.01 1.77 -0.99; O 2.75 -0.21 -0.80; Zn -0.06 -2.52 1.39; In -1.58 0.98 -2.28; Ga 1.74 -1.11 -2.24; O 1.83 -2.51 0.62; O 0.71 -1.18 2.89; O 0.40 3.11 -0.75; O -1.00 1.45 2.94; Ga -0.89 -0.37 3.30; O 0.49 -2.61 -2.25", "formation_energy_eV": {"r²SCAN": 0.15, "HSE06": -0.07, "DD-PBE0": -0.47, "HISS": -0.3, "HSE06, relaxed": -0.11}}, {"hydrogen_is": "a hydroxyl", "hydrogen": [{"nearest_O_Å": 1.043, "next_O_Å": 1.41, "between_those_O_Å": 2.43, "nearest_O's_metals": "Ga at 1.83 Å (4 O), In at 2.15 Å (6 O)", "Bader_charge_e": 0.65}], "trapped_electrons": {"of_the_highest_filled_level": "In with 3 O has 19% (and gains 0.60 e), In with 4 O has 13% (and gains 0.48 e)", "closest_of_those_metals": "In–In at 2.70 Å, against 3.21 in the perfect film"}, "H's_wavenumbers_cm⁻¹": [2249, 1372, 996], "film's_change": {"furthest_move": "O by 1.54 Å", "move_over_0.5_Å": "3 O and 2 In", "bonds_broken": "4 In–O and 1 Ga–O", "bonds_made": "1 In–O, 2 Ga–O and 1 Zn–O"}, "atoms_within_3.5_Å_xyz": "H 0.00 0.00 0.00; O -0.96 0.35 -0.19; O 1.23 -0.40 0.56; Ga -1.60 -0.08 -1.85; Ga 0.81 -0.54 2.29; In -1.15 1.94 1.25; Ga 2.74 -0.09 -0.38; O 1.90 -0.03 -2.10; O -0.70 -1.69 2.19; O -0.29 0.81 2.93; In 1.11 -1.99 -2.31; O 0.65 3.05 1.11; O -0.82 -1.38 -2.90; O -1.14 1.47 -2.77", "formation_energy_eV": {"r²SCAN": 0.25, "HSE06": -0.07, "DD-PBE0": -0.5, "HISS": -0.36, "HSE06, relaxed": -0.32}}], "that_level_with_the_lower_of_H⁻_and_a_hydroxyl_beside_two_trapped_electrons_eV": {"r²SCAN": 0.88, "HSE06": 0.64, "DD-PBE0": 0.22, "HISS": 0.32, "HSE06, relaxed": 0.51}, "methods_agree_on_that_one's_sign": true, "notes": ["The defect was undone at 14 minima of charge +1, and the film gained under 0.05 eV at each.", "The search for hydroxyls at −1 passed over 1 of its lowest traps."], "run_times": ["rough r²SCAN relaxations of a search, in our DFT code, 184 runs (174 to 175 atoms): 63 to 2,892 s each on 4 vCPUs (AMD EPYC, Intel Xeon).", "r²SCAN single points at the search's sites, with the search for lower states, in our DFT code, 5 runs (175 atoms): 10 to 128 s each on one H100.", "r²SCAN relaxation and single point, in our DFT code, 10 runs (174 to 175 atoms): 190 to 708 s each on 8 vCPUs (AMD EPYC, Intel Xeon).", "single points in HSE06, DD-PBE0, HISS, with the search for lower states, in our DFT code, 13 runs (175 atoms): 42 to 61 s each on one H100.", "HSE06 relaxation and single point, in our DFT code, 7 runs (175 atoms): 24 to 35 s each on one H100.", "single points in HSE06, DD-PBE0, HISS, with the search for lower states, in our DFT code (174 atoms): 1,868 s on 16 vCPUs (Intel Xeon).", "HSE06 relaxation and single point, in our DFT code (174 atoms): 1,232 s on 16 vCPUs (Intel Xeon).", "single points in r²SCAN, HSE06, DD-PBE0, HISS, with the search for lower states, in our DFT code (174 atoms): 2,889 s on 32 vCPUs (AMD EPYC).", "single points in HSE06, with the search for lower states, in our DFT code (174 atoms): 39 s on one H100.", "the whole cell's rough r²SCAN force constants, by finite differences, in our DFT code, 7 runs (175 atoms): 152 to 198 s each on one H100.", "r²SCAN saddle search and single point, in our DFT code, 6 runs (175 atoms): 223 to 1,320 s each on 8 vCPUs (AMD EPYC, Intel Xeon).", "HSE06 saddle search and single point, in our DFT code, 5 runs (175 atoms): 30 to 38 s each on one H100.", "the molecule H₂ in each method, in our DFT code (2 atoms): 59 s on one H200.", "r²SCAN force constants by finite differences, in our DFT code, 6 runs (175 atoms): 187 to 1,620 s each on 8 vCPUs (AMD EPYC, Intel Xeon)."]}